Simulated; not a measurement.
{"formula": "YHSe", "space_group": "P-6m2", "property": "Bader charges", "method": {"name": "r²SCAN, with Bader's analysis of the density", "program": "our DFT code", "known_error": "In our tests on over 100 crystals, our DFT code's and VASP's mean charges of an element differed by 0.01 e in the median, and by about 0.3 e at most, in perchlorates, where our DFT code's match a calculation with all the electrons."}, "notes": ["A Bader charge is not an oxidation state: in a salt it's usually smaller, and in an alloy it also counts how the atoms share the space.", "Our own script averages the atoms' charges, and gives any maximum of the density on a bond between two like atoms of a non-metal or metalloid to those atoms.", "The remaining notes are on the crystal's structure and ground state.", "The gap in r²SCAN is typically 20 to 30% too narrow, by our tests."], "values": {"mean_charges_e": {"Y": 1.92, "H": -0.64, "Se": -1.28}, "mean_basin_volumes_Å3": {"Y": 14.1, "H": 7.8, "Se": 28.1}}, "structure": {"cell": {"a": 3.839, "c": 3.919}, "sites": [["Y", "1a", 0, 0, 0], ["H", "1c", "1/3", "2/3", 0], ["Se", "1f", "2/3", "1/3", 0.5]], "relaxed_in": "r²SCAN", "starting_structure": "a calculated one from the Materials Project"}, "ground_state": {"method": "r²SCAN", "program": "our DFT code", "energy_above_hull_meV_per_atom": 0, "magnetic_order": "none"}, "notes_on_the_results": {"notes": ["The remaining notes are on the crystal's structure and ground state.", "An estimate puts this formula's other structure higher. It rests on a stored DFT result in our DFT code's r²SCAN+rVV10, shifted by a fit to the scale of our DFT code's r²SCAN. Only the shift depends on a structure that a learned potential relaxed."]}, "run_times": {"this_property": ["Our DFT code, r²SCAN single point with Bader charges (3 atoms, 10×10×10 k-mesh): 4 s on 4 vCPUs (AMD EPYC)."]}}